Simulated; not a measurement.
{"formula": "Y2Zn2Te", "space_group": "R-3m", "property": "orbital make-up of the electronic states", "method": {"name": "r²SCAN, with Löwdin's projections of the states", "program": "our DFT code", "known_error": "In our tests on 61 crystals, our DFT code and VASP agreed within 0.05 eV on a centre and 1 point on a share nine times in ten, but another choice of orbitals often changes a share by 10 to 60% of itself, and typically moves a centre by 0.1 eV, or by 0.3 for an early metal's d and 0.7 for a metal's p."}, "notes": ["Our DFT code projects the states on free atoms' orbitals, made orthogonal by Löwdin's method, and our own script averages over energy, so counts and shares are approximate.", "A shell's centre is the mean energy of the middle 80% of its filled states, over all its element's atoms, and its marks are the means around their 10% and 90% points. Its count includes its share of the bonds, so a formally empty shell has one too.", "In our tests against measurement (in arXiv:1505.05245 and arXiv:2007.11150), r²SCAN put the d states of Zn and Cd 1.6 to 3.2 eV too high.", "Energies are from the Fermi level, and states are counted down to −17 eV. A shell may have gaps between its marks, so its centre is a mean and needn't be a level. Weight in a distant band can pull a mark far out, and the centre too.", "Densities of states are of both spins, and are converged to about 5%, except beside narrow peaks and in dips. Those at the Fermi level are averaged over about 0.1 eV, so beside a steep edge they take in its tail.", "The rest of the states lies in shells that aren't named, such as most elements' outer s, or in no orbital, as between the atoms. Most metals' empty p shells aren't projected on, so their neighbours' counts and shares take in part of that weight.", "The d shell of Y is wide enough to take in part of the neighbours' states, so its weight in the filled states and at the Fermi level can be too high.", "These states are calculated without spin–orbit coupling, which would split Te 5p."], "structure": {"cell": {"a": 4.242, "c": 23.32}, "sites": [["Y", "6c", 0, 0, 0.4177], ["Zn", "6c", 0, 0, 0.1698], ["Te", "3a", 0, 0, 0]], "relaxed_in": "r²SCAN", "starting_structure": "a calculated one from the Alexandria database"}, "values": {"filled_shells": {"Y 4d": {"electrons_per_atom": 2.3, "centre_eV": -2.24, "lower_mark_eV": null, "upper_mark_eV": -0.2}, "Zn 3d": {"electrons_per_atom": 9.9, "centre_eV": -7.21, "lower_mark_eV": -7.7, "upper_mark_eV": -6.8}, "Te 5s": {"electrons_per_atom": 1.7, "centre_eV": -12.19, "lower_mark_eV": -12.5, "upper_mark_eV": -11.1}, "Te 5p": {"electrons_per_atom": 4.6, "centre_eV": -3.82, "lower_mark_eV": -4.9, "upper_mark_eV": -2.6}}, "states_at_the_fermi_level_per_eV_per_atom": 0.77, "mean_states_per_eV_per_atom_in_ranges_from_the_fermi_level": {"−1.5 to 0 eV": 0.52, "−0.3 to 0 eV": 0.64, "0 to 0.3 eV": 0.76, "0 to 1.5 eV": 0.46}, "shares_at_the_fermi_level_percent": {"Y 4d": 70, "Te 5p": 2, "Zn 3d": 1, "the rest": 26}, "states_at_the_fermi_level_per_eV_per_atom_of_its_element": {"Y 4d": 1.35, "Zn 3d": 0.017, "Te 5s": 0.008, "Te 5p": 0.084}}, "ground_state": {"method": "r²SCAN", "program": "our DFT code", "energy_above_hull_meV_per_atom": 5, "magnetic_order": "none"}, "notes_on_the_results": {"notes": ["Part of Y 4d lies far down, among the s bands, which pull its lower mark down to −6.5 eV, so that isn't given as a value.", "Within 1.5 eV of the Fermi level the density of states, per eV and atom and averaged over about 0.1 eV, is highest (0.81) at +0.05 eV. It stays above half of that from −1.08 to +0.42 eV. Within 1.5 eV of the Fermi level it is lowest (0.25) at the lower end of that range."]}, "run_times": {"this_property": ["Our DFT code, r²SCAN single point with density of states (5 atoms, 10×10×10 k-mesh, 18×18×18 k-mesh for the density of states): 25 s on 16 vCPUs (AMD EPYC)."]}}